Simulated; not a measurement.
{"formula": "CaY2Sc", "space_group": "R3m", "property": "orbital make-up of the electronic states", "method": {"name": "r²SCAN, with Löwdin's projections of the states", "program": "our DFT code", "known_error": "In our tests on 61 crystals, our DFT code and VASP agreed within 0.05 eV on a centre and 1 point on a share nine times in ten, but another choice of orbitals often changes a share by 10 to 60% of itself, and typically moves a centre by 0.1 eV, or by 0.3 for an early metal's d and 0.7 for a metal's p."}, "notes": ["Our DFT code projects the states on free atoms' orbitals, made orthogonal by Löwdin's method, and our own script averages over energy, so counts and shares are approximate.", "A shell's centre is the mean energy of the middle 80% of its filled states, over all its element's atoms, and its marks are the means around their 10% and 90% points. Its count includes its share of the bonds, so a formally empty shell has one too.", "Energies are from the Fermi level, and states are counted down to −17 eV. A shell may have gaps between its marks, so its centre is a mean and needn't be a level. Weight in a distant band can pull a mark far out, and the centre too.", "Densities of states are of both spins, and are converged to about 5%, except beside narrow peaks and in dips. Those at the Fermi level are averaged over about 0.1 eV, so beside a steep edge they take in its tail.", "The rest of the states lies in shells that aren't named, such as most elements' outer s, or in no orbital, as between the atoms. Most metals' empty p shells aren't projected on, so their neighbours' counts and shares take in part of that weight.", "The empty d shell of Ca is projected on for the shares, and not for the counts.", "The d shells of Ca, Y and Sc are wide enough to take in part of the neighbours' states, so their weight in the filled states and at the Fermi level can be too high.", "The remaining notes are on the crystal's structure and ground state.", "r²SCAN can give a metal moments that are too large, or that the real one lacks, and can choose the wrong order."], "structure": {"cell": {"a": 3.579, "c": 35.693}, "sites": [["Ca", "3a", 0, 0, 0], ["Y", "3a", 0, 0, 0.2442], ["Y", "3a", 0, 0, 0.4255], ["Sc", "3a", 0, 0, 0.835]], "relaxed_in": "r²SCAN", "starting_structure": "a calculated one from the Alexandria database"}, "values": {"filled_shells": {"Y 4d": {"electrons_per_atom": 2.2, "centre_eV": -0.95, "lower_mark_eV": -2.0, "upper_mark_eV": -0.3}, "Sc 3d": {"electrons_per_atom": 1.7, "centre_eV": -0.82, "lower_mark_eV": -1.9, "upper_mark_eV": -0.2}}, "states_at_the_fermi_level_per_eV_per_atom": 0.83, "mean_states_per_eV_per_atom_in_ranges_from_the_fermi_level": {"−1.5 to 0 eV": 1.09, "−0.3 to 0 eV": 0.94, "0 to 0.3 eV": 1.25, "0 to 1.5 eV": 1.59}, "shares_at_the_fermi_level_percent": {"Y 4d": 41, "Sc 3d": 27, "Ca 3d": 17, "the rest": 16}, "states_at_the_fermi_level_per_eV_per_atom_of_its_element": {"Ca 3d": 0.55, "Y 4d": 0.68, "Sc 3d": 0.89}}, "ground_state": {"method": "r²SCAN", "program": "our DFT code", "energy_above_hull_meV_per_atom": 109, "magnetic_order": "ferrimagnetic", "kind_of_order_is_decided_in_this_method": false}, "notes_on_the_results": {"notes": ["Within 1.5 eV of the Fermi level the density of states, per eV and atom and averaged over about 0.1 eV, is highest (2.32) at the upper end of that range. Within 1.5 eV of the Fermi level it is lowest (0.78) at −0.05 eV."]}, "run_times": {"this_property": ["Our DFT code, r²SCAN single point with density of states, 2 runs (4 atoms, 12×12×12 k-mesh, 21×21×21 k-mesh for the density of states, spin-polarised): 2.7 to 8.5 min each on 16 vCPUs.", "Of these, the runs added for the analysis of the shells (methods run: r²SCAN) used 2.3 vCPU-hours.", "Of these, the runs added for the analysis of the Fermi level (methods run: r²SCAN) used 43 vCPU-minutes.", "A calculation may also rest on runs that weren't added for it."]}}